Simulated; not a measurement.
{"formula": "K3NaCu2H6", "space_group": "P-3m1", "property": "effective masses", "method": {"name": "r²SCAN without spin–orbit coupling or phonons, as the bare bands' conductivity masses, averaged over each edge's carriers at 300 K", "program": "The DFT code and BoltzTraP2 26.3.1", "known_error": "We have no test on bands as narrow as its holes', whose masses depend strongly on the functional, and whose real carriers often hop as small polarons, while in our tests the electrons' masses of 12 semiconductors were 8% off HSE06's."}, "notes": ["A carrier's mass is the harmonic mean over directions.", "The distance to the next band is the least at one k-point, among the states within 0.1 eV of the edge.", "The remaining notes are on the crystal's structure and ground state.", "The gap in r²SCAN is typically 20 to 30% too narrow, by our tests."], "structure": {"cell": {"a": 5.882, "c": 6.975}, "sites": [["K", "1a", 0, 0, 0], ["K", "2d", "1/3", "2/3", 0.2966], ["Na", "1b", 0, 0, 0.5], ["Cu", "2d", "1/3", "2/3", 0.7297], ["H", "6i", 0.1773, 0.8227, 0.7203]], "relaxed_in": "r²SCAN", "starting_structure": "a calculated one from the Alexandria database"}, "values": {"electron_mass_mₑ": 0.99, "electron_masses_by_direction_mₑ": {"in the ab plane": 0.91, "along c": 1.2}, "electron_density_of_states_mass_mₑ": 0.99, "effective_density_of_conduction_states_at_300_K_per_cm3": 2.5e+19, "conduction_bottom_at": "Γ", "distance_to_the_next_conduction_band_eV": 2.09, "hole_mass_mₑ": 3.0, "hole_masses_by_direction_mₑ": {"in the ab plane": 2.4, "along c": 7.2}, "hole_density_of_states_mass_mₑ": 12, "effective_density_of_valence_states_at_300_K_per_cm3": 1e+21, "valence_top_at": "M", "distance_to_the_next_valence_band_eV": 0.0}, "ground_state": {"method": "r²SCAN", "program": "dft", "energy_above_hull_meV_per_atom": 52, "magnetic_order": "none"}, "run_times": {"this_property": ["r²SCAN single point with band energies, 3 runs (12 atoms, 4×4×4 k-mesh): from 7 s (bands at 1 k-point) to 10 s (bands at 31 k-points) on 4 vCPUs (Intel Xeon), summing to 27 s.", "r²SCAN single point with band energies, 4 runs (12 atoms, 4×4×4 k-mesh): from 11 s (bands at 233 k-points) to 13 s (bands at 255 k-points) on 16 vCPUs (Intel Xeon), summing to 46 s.", "BoltzTraP2, band interpolation and Boltzmann transport (12 atoms, 5 bands, 517 irreducible k-points): 16 s on 4 vCPUs (AMD EPYC).", "Together these used 15 vCPU-minutes."]}}